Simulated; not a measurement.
{"formula": "BiScS3", "space_group": "P2_1/m", "property": "point defect", "of": {"defect": "Zr on Sc's site"}, "method": {"name": "HSE06 supercell at one k-point, with the atoms held where r²SCAN+rVV10 left them after a search in PBEsol, and corrected for its size", "program": "VASP 6.6.1, with our DFT code for the band gap and the permittivities, and pydefect 0.10.1 for the correction"}, "notes": ["Charges from +1 to −1 were calculated, in a supercell of 50 atoms whose images lie 10.0 Å apart. There, at one mean-value k-point, away from Γ, VASP relaxed ten defect structures with PBEsol, and then, with r²SCAN+rVV10, the best at each charge that the defect held. A relaxation stops, often at its first step in the second functional, once it is predicted to gain under 4 meV more in the first or 8 meV in the second, and that gain is counted. One that runs out of steps may have up to 50 meV left. The size correction (after Kumagai and Oba) uses a static permittivity of 13 to 47 by axis.", "Only the nearest neighbours are listed, so longer bonds may be left out.", "A shallow level's depth isn't the hybrid's own, since the model takes its mass and permittivity from the study in r²SCAN.", "The remaining notes are on the crystal's structure and ground state.", "Without spin–orbit coupling, the gap in r²SCAN+rVV10 of a compound of Pb, Bi or Po can be far wider than the real one, as it is in PbTe and Bi₂Te₃.", "With spin–orbit coupling a gap in r²SCAN+rVV10 is usually too narrow, so it needn't be nearer the real one than the gap without."], "caution": "Some of these results are doubtful; see the notes after them.", "values": {"host_band_gap_eV": 1.81, "stable_charges": [1, 0], "transition_levels": [{"charges": "+1/0", "above_valence_band_eV": 1.8, "below_conduction_band_eV": 0.01, "kind": "shallow donor"}]}, "structure": {"cell": {"a": 6.365, "b": 3.831, "c": 10.6, "beta": 103.85}, "sites": [["Bi", "2e", 0.1316, 0.25, 0.1599], ["Sc", "2e", 0.2622, 0.25, 0.5174], ["S", "2e", 0.5184, 0.25, 0.3557], ["S", "2e", 0.7262, 0.25, 0.9698], ["S", "2e", 0.9536, 0.25, 0.6301]], "relaxed_in": "r²SCAN+rVV10", "starting_structure": "a calculated one from the Alexandria database"}, "ground_state": {"method": "r²SCAN+rVV10", "program": "our DFT code", "energy_above_hull_meV_per_atom": 50, "magnetic_order": "none"}, "notes_on_the_results": {"notes": ["VASP then ran HSE06 on two of the defect's structures and on the perfect cell, with the atoms held. Those are the states that were stable in r²SCAN or might become so, with any other spin that lay lowest in PBEsol but that neither of the two could hold, and the hybrid hasn't tested any other charge. The valence-band top is the perfect cell's highest level, moved by r²SCAN's step from its k-point to the true top, and the gap of 1.8 eV is HSE06's by our DFT code. These values leave out spin–orbit coupling, which narrows the ground state's gap by 0.29 eV.", "As the Fermi level rises through the gap, the defect's charge goes from +1 to 0. (+1/0) is shallow: no deeper state of its electron was found, and a hydrogen-like model with a calculated band mass of 0.66 free-electron masses binds it by roughly 0.014 eV. No negative state was found to be stable in the gap.", "Counting from the valence-band top, the study from r²SCAN+rVV10's energies, in the same gap, has (+1/0) shallow, about 0.014 eV from the conduction-band bottom by a hydrogen-like model.", "At a charge of +1, it has 6 S at 2.52 to 2.64 Å, where Sc had 6 S at 2.53 to 2.64 Å.", "In HSE06 some of the charge is in a band at a charge of 0, so that state is left out.", "Where Zr has a partly filled d or f shell, its levels are less sure, since its structures and spins come from semilocal functionals, and a hybrid too can misplace such a shell. At a charge of −1 the extra electrons spread widely from each of the search's usual starting structures that settled in PBEsol, whose conduction band lies too low. So four distorted starting structures were relaxed again at a k-point where that band lies 0.54 eV higher. None gave a settled structure with those electrons localised in the gap. A DX centre isn't ruled out.", "These further numbers aren't settled. A state at a charge of 0 isn't counted, since some of the charge is in a band. If it is counted, then by HSE06's own states, at +1 and 0, (+1/0) lies 0.16 eV below the conduction-band bottom. The energy of so spread an electron depends on the cell. At its one k-point, the perfect crystal's lowest empty level lies 0.11 eV above the conduction-band bottom, and the electron gains up to 0.10 eV by exchange with itself."], "on_the_method": {"known_error": "Twenty donors' levels were 0.13 eV from measured ones on average, but the eight deeper than 0.1 eV were 0.3 off and the worst 1.2."}}, "run_times": {"this_property": ["Our DFT code, r²SCAN single point, 2 runs (10 atoms): 9 s (36 k-points) and 20 s (150 k-points) on 4 vCPUs (AMD EPYC).", "Our DFT code, r²SCAN single point with band energies (10 atoms, 36 k-points, bands at 101 k-points): 8 s on 16 vCPUs (AMD EPYC).", "Our DFT code, r²SCAN single point with band energies, 2 runs (10 atoms, 36 k-points): 10 s (bands at 24 k-points) and 13 s (bands at 10 k-points) on 4 vCPUs (AMD EPYC).", "Our DFT code, HSE06 single point with band energies (10 atoms, 60 k-points, bands at 1 k-point): 2.0 min on 16 vCPUs (AMD EPYC).", "Our DFT code, r²SCAN single point with band energies (10 atoms, 80 k-points, bands at 4 k-points): 11 s on 4 vCPUs (AMD EPYC).", "Our DFT code, r²SCAN DFPT Γ-point phonons, permittivity and Born charges with their ground state (10 atoms, 60 k-points, further k-points of its own for the field's response): 32 s on 16 vCPUs (AMD EPYC).", "pydefect, finite-size charge corrections, 10 runs: 2 to 3 s each on 4 vCPUs (AMD EPYC), summing to 24 s.", "Its runs, timed or not, include those on the perfect crystal, and the semilocal search for the defect's structures."]}}